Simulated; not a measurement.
{"material": "amorphous SiO₂/largely crystalline HfO₂ with an oxide layer of 50% Be and 50% Nb", "family": "dipole layers between amorphous silica and largely crystalline hafnia", "design": {"dopant": "Nb", "codopant": "Be", "share": 50}, "added_cations_1e14_per_cm2": {"Be": 3.63, "Nb": 3.63}, "method": "Learned potentials made this structure. NEP89 quenched the two films, and PET-MAD relaxed them, and then, with every mass set to 25 u, melted the middle of the stack at 5000 K, held it at 3200 K for 4.5 ps, cooled it to 1400 K in 9 ps and then to 100 K, and relaxed it. r²SCAN at 500 eV (PAW, Γ point, dipole correction) then relaxed it for up to 12 steps, towards 0.12 eV/Å. Atoms tagged 0 stayed where the potentials put them, and those tagged 2 moved as one body. The undoped stacks' and crystalline oxides' values were calculated beforehand in the DFT code, with the same PAW files. A threshold shift is the vacuum step of a blank, which is the same stack with a layer of HfO₂, less this stack's.", "check_against_measurements": "This method missed its check: for six elements, differences between mean shifts were 0.32 V off, where 0.25 was allowed and predicting no change gives 0.44. That supports a large change's direction, and not its size. The other quantities are unchecked. No measured shift was compared for Be. No measured shift was compared for Nb.", "limits": "There is no silicon channel, gate metal or fixed charge, and the layer was put at the interface by hand. The potentials have no explicit long-range electrostatics. PET-MAD's energies favour large dipoles more than r²SCAN's do, so it probably exaggerates differences between layers. The slab's free faces can set its gap. The melt's height is fixed by an assumed volume for each oxide, which the added thickness mostly repeats.", "note": "This is one small glass. Its step scatters from glass to glass by 0.6 to 1.2 V, depending on the layer, so only the mean of many is a prediction. A state's shares are as the DFT code divides it among the atoms, and another division would give other shares.", "zero_of_the_shifts": "The blank only adds HfO₂ to HfO₂, which should shift nothing, yet its vacuum step lies 0.26 ± 0.05 V from that of the stack with no layer, for an unknown cause. So the zero of these shifts is unsure by about that much, and those from the blank were mostly more negative than the measured ones. This layer's mean shift is negative from the blank and positive from the stack with no layer, so the calculation doesn't show which way it moves a threshold.", "threshold_shift_of_all_cells_V": {"mean": -0.103, "standard_error": 0.074, "cells": 126, "mean_from_the_stack_with_no_layer": 0.166}, "r2SCAN": {"vacuum_step_hafnia_less_silica_eV": -1.931, "slab_gap_eV": 3.54, "highest_filled_state_shares": {"Si": 0.03, "O": 0.96, "Hf": 0.0, "Be": 0.0, "Nb": 0.0}, "lowest_empty_state_shares": {"Si": 0.0, "O": 0.33, "Hf": 0.06, "Be": 0.0, "Nb": 0.6}, "threshold_shift_V": -0.151, "largest_force_left_eV_per_angstrom": 0.091, "dopants": {"Be": {"effective_coordination_number": 3.01, "oxygen_bond_angstrom": 1.55, "share_of_its_oxygens_on_Si": 0.62, "share_of_its_oxygens_on_Hf": 0.38}, "Nb": {"effective_coordination_number": 4.91, "oxygen_bond_angstrom": 1.927, "share_of_its_oxygens_on_Si": 0.42, "share_of_its_oxygens_on_Hf": 0.53}}, "Si_O_Si_bridges": 37, "oxygens_on_one_Si": 22, "O_O_bonds": 0}, "structure_from_the_learned_potentials": {"cell_angstrom": [10.5, 10.5, 29.0], "elements": "Si Si Si O O Si O Si O O O O O Si O Si O Si O O O Si O O Si O O O O O Si Si Si O Si Si O Si O O O O Si O Si O O O O O Si Si O O O Si Si O O O Si O O Si O O O O O O O O Hf O O O Hf O O O O O O O O O O O Hf Hf O O O O Hf O Hf Hf Hf Hf Hf O O O O Hf O Hf O Hf Hf O O O O Hf O O Hf O Hf Hf Hf O O Hf Hf O Hf Hf O O O O Hf O O O O O O O O O O O O O O O O O Be Nb Nb Be O Be O O O Nb O Nb O Be", "tags": "1000001001111010101000100000111111001100000110100011111111101111011010001222122122122221111112211121212112121222112111222112211122122121112212211111111111111111111111", "positions_angstrom": [[4.324, 6.919, 14.188], [4.351, 6.326, 9.081], [2.448, 8.462, 8.232], [2.838, 4.144, 6.392], [7.627, 9.33, 5.535], [5.653, 1.527, 7.982], [3.201, 6.341, 15.265], [7.677, 0.293, 6.229], [6.146, 0.677, 6.662], [1.755, 2.501, 13.872], [8.596, 9.267, 16.259], [3.873, 6.244, 10.627], [2.842, 0.177, 13.044], [7.079, 5.138, 6.335], [6.647, 9.634, 14.092], [1.261, 4.443, 6.642], [2.658, 0.77, 10.514], [0.442, 7.311, 6.583], [6.424, 1.329, 12.324], [1.574, 8.473, 6.849], [0.241, 3.421, 5.841], [9.214, 2.897, 6.157], [7.332, 4.093, 11.153], [8.537, 1.519, 5.498], [8.112, 7.9, 6.165], [5.745, 7.101, 8.923], [7.882, 7.853, 7.786], [10.353, 6.924, 8.034], [9.588, 4.81, 9.854], [0.398, 0.739, 11.823], [0.809, 8.054, 10.692], [9.359, 1.194, 11.656], [9.613, 0.111, 16.495], [0.982, 6.457, 10.344], [7.291, 6.694, 8.775], [4.309, 4.074, 7.071], [1.84, 8.925, 11.723], [9.502, 2.01, 18.628], [3.362, 9.729, 8.58], [4.557, 2.524, 7.383], [8.149, 4.062, 5.773], [8.451, 0.153, 7.647], [8.473, 1.536, 8.515], [9.88, 8.403, 11.273], [3.94, 10.406, 9.925], [7.405, 5.312, 7.926], [1.257, 8.723, 9.312], [3.285, 7.091, 8.147], [7.002, 2.208, 8.585], [9.685, 7.836, 5.73], [1.688, 6.352, 15.928], [8.487, 5.229, 10.97], [7.848, 6.569, 10.275], [0.296, 2.812, 17.922], [7.713, 1.457, 14.649], [1.85, 0.114, 11.742], [7.256, 0.47, 13.463], [8.976, 1.288, 10.078], [4.406, 9.418, 11.083], [4.376, 4.826, 8.505], [3.807, 5.159, 11.837], [4.674, 5.747, 13.112], [2.352, 4.734, 12.261], [0.249, 5.659, 9.098], [0.984, 4.418, 8.262], [5.108, 0.821, 9.32], [4.603, 2.616, 13.698], [9.368, 2.627, 7.755], [8.251, 2.766, 19.263], [7.318, 6.586, 5.6], [1.026, 5.926, 6.004], [5.529, 4.662, 6.145], [1.331, 10.087, 19.304], [3.868, 6.452, 21.679], [6.356, 1.205, 23.438], [3.868, 9.951, 21.681], [6.304, 2.977, 19.23], [6.398, 6.452, 21.482], [1.151, 6.448, 21.502], [5.011, 4.297, 15.936], [6.355, 4.703, 23.436], [3.556, 1.198, 23.499], [2.389, 8.265, 19.636], [8.795, 8.2, 23.502], [1.11, 4.698, 23.459], [6.356, 8.208, 23.432], [9.125, 2.945, 21.687], [0.427, 6.864, 15.12], [3.918, 1.125, 17.532], [3.691, 8.299, 18.16], [6.993, 3.822, 13.93], [5.299, 4.621, 19.916], [5.208, 8.134, 19.8], [6.397, 9.959, 21.478], [2.407, 6.449, 23.082], [8.045, 6.389, 15.612], [1.05, 6.452, 19.333], [9.462, 5.666, 14.328], [10.243, 1.196, 21.982], [6.794, 3.598, 16.152], [7.648, 9.95, 23.066], [4.67, 6.472, 17.848], [1.152, 9.95, 21.501], [2.525, 2.071, 16.19], [0.182, 4.683, 19.918], [2.407, 2.947, 23.082], [10.019, 6.693, 17.986], [10.24, 4.696, 21.984], [2.632, 9.963, 17.686], [7.648, 6.449, 23.069], [2.407, 9.949, 23.082], [9.125, 9.948, 21.685], [10.34, 8.316, 19.833], [10.312, 1.146, 19.781], [6.4, 2.948, 21.479], [1.715, 3.224, 19.429], [10.463, 0.932, 15.432], [5.119, 9.776, 17.807], [7.648, 2.946, 23.068], [3.555, 8.199, 23.498], [4.986, 4.701, 21.963], [3.624, 4.804, 17.22], [6.176, 6.249, 19.129], [1.152, 2.943, 21.5], [3.871, 2.95, 21.683], [6.333, 9.85, 19.379], [0.657, 2.907, 15.594], [0.02, 9.77, 17.629], [4.986, 8.203, 21.96], [4.988, 1.201, 21.962], [0.495, 4.414, 14.161], [1.111, 8.2, 23.459], [8.794, 4.696, 23.5], [1.689, 4.744, 16.416], [10.241, 8.199, 21.984], [3.681, 3.096, 18.276], [8.229, 9.819, 19.13], [2.427, 1.266, 19.397], [1.112, 1.201, 23.459], [8.798, 1.196, 23.501], [9.048, 2.432, 12.617], [9.125, 6.448, 21.69], [3.554, 4.7, 23.497], [5.408, 1.155, 19.744], [8.576, 7.897, 13.602], [9.076, 5.547, 12.421], [8.823, 1.21, 17.385], [8.523, 10.392, 12.447], [2.074, 7.09, 17.354], [5.657, 7.325, 15.055], [4.378, 0.55, 15.629], [2.526, 5.079, 19.098], [8.45, 2.744, 14.069], [9.15, 8.323, 18.237], [7.403, 8.074, 15.041], [1.565, 3.909, 13.196], [6.024, 2.17, 17.343], [3.567, 9.012, 12.292], [6.876, 4.657, 17.928], [9.003, 3.664, 15.361], [7.408, 7.576, 18.273], [3.391, 1.49, 14.385], [3.738, 8.186, 13.497], [6.148, 3.208, 12.371], [4.686, 3.849, 11.387], [9.0, 8.814, 12.385]]}, "structure_after_r2SCAN": {"cell_angstrom": [10.5, 10.5, 29.0], "elements": "Si Si Si O O Si O Si O O O O O Si O Si O Si O O O Si O O Si O O O O O Si Si Si O Si Si O Si O O O O Si O Si O O O O O Si Si O O O Si Si O O O Si O O Si O O O O O O O O Hf O O O Hf O O O O O O O O O O O Hf Hf O O O O Hf O Hf Hf Hf Hf Hf O O O O Hf O Hf O Hf Hf O O O O Hf O O Hf O Hf Hf Hf O O Hf Hf O Hf Hf O O O O Hf O O O O O O O O O O O O O O O O O Be Nb Nb Be O Be O O O Nb O Nb O Be", "tags": "1000001001111010101000100000111111001100000110100011111111101111011010001222122122122221111112211121212112121222112111222112211122122121112212211111111111111111111111", "positions_angstrom": [[4.495, 6.601, 13.965], [4.351, 6.326, 9.081], [2.448, 8.462, 8.232], [2.838, 4.144, 6.392], [7.627, 9.33, 5.535], [5.653, 1.527, 7.982], [3.374, 6.089, 15.072], [7.677, 0.293, 6.229], [6.146, 0.677, 6.662], [1.836, 2.453, 13.756], [8.787, 9.18, 16.096], [3.896, 6.253, 10.642], [2.715, -0.008, 13.262], [7.079, 5.138, 6.335], [6.751, 9.603, 14.036], [1.261, 4.443, 6.642], [2.892, 0.628, 10.722], [0.442, 7.311, 6.583], [6.53, 1.31, 12.259], [1.574, 8.473, 6.849], [0.241, 3.421, 5.841], [9.214, 2.897, 6.157], [7.35, 4.047, 11.108], [8.537, 1.519, 5.498], [8.112, 7.9, 6.165], [5.745, 7.101, 8.923], [7.882, 7.853, 7.786], [10.353, 6.924, 8.034], [9.575, 4.799, 9.806], [0.501, 0.509, 11.707], [0.829, 7.99, 10.641], [9.504, 1.111, 11.598], [9.795, 0.014, 16.317], [1.023, 6.406, 10.301], [7.291, 6.694, 8.775], [4.309, 4.074, 7.071], [1.98, 8.717, 11.649], [9.697, 1.892, 18.458], [3.362, 9.729, 8.58], [4.557, 2.524, 7.383], [8.149, 4.062, 5.773], [8.451, 0.153, 7.647], [8.473, 1.536, 8.515], [9.928, 8.357, 11.242], [4.05, 10.291, 9.916], [7.405, 5.312, 7.926], [1.245, 8.722, 9.291], [3.285, 7.091, 8.147], [7.002, 2.208, 8.585], [9.685, 7.836, 5.73], [1.861, 6.214, 15.747], [8.484, 5.194, 10.93], [7.841, 6.554, 10.279], [0.467, 2.703, 17.744], [7.792, 1.458, 14.582], [1.973, -0.09, 11.833], [7.341, 0.451, 13.404], [9.035, 1.25, 10.048], [4.534, 9.123, 10.883], [4.376, 4.826, 8.505], [3.851, 4.961, 11.659], [4.846, 5.349, 12.951], [2.385, 4.608, 12.079], [0.24, 5.645, 9.071], [0.984, 4.418, 8.262], [5.166, 0.765, 9.313], [4.585, 2.551, 13.475], [9.368, 2.627, 7.755], [8.455, 2.643, 19.108], [7.318, 6.586, 5.6], [1.026, 5.926, 6.004], [5.529, 4.662, 6.145], [1.552, 9.951, 19.099], [4.113, 6.335, 21.475], [6.6, 1.089, 23.234], [4.113, 9.834, 21.476], [6.51, 2.858, 19.055], [6.643, 6.335, 21.277], [1.396, 6.331, 21.298], [5.187, 4.092, 15.796], [6.6, 4.586, 23.231], [3.801, 1.081, 23.294], [2.618, 8.133, 19.444], [9.04, 8.083, 23.297], [1.355, 4.582, 23.254], [6.6, 8.091, 23.227], [9.37, 2.828, 21.482], [0.614, 6.819, 14.984], [4.132, 1.012, 17.385], [3.93, 8.168, 17.979], [7.093, 3.721, 13.799], [5.51, 4.516, 19.713], [5.431, 8.012, 19.597], [6.642, 9.842, 21.273], [2.652, 6.332, 22.877], [8.218, 6.385, 15.548], [1.276, 6.338, 19.129], [9.592, 5.641, 14.238], [10.488, 1.08, 21.777], [6.973, 3.359, 15.957], [7.893, 9.833, 22.862], [4.918, 6.35, 17.617], [1.397, 9.833, 21.296], [2.632, 1.945, 16.072], [0.41, 4.57, 19.711], [2.652, 2.83, 22.877], [10.239, 6.585, 17.79], [10.485, 4.58, 21.78], [2.864, 9.826, 17.512], [7.893, 6.333, 22.864], [2.652, 9.832, 22.878], [9.369, 9.831, 21.48], [10.574, 8.2, 19.624], [10.527, 1.025, 19.586], [6.645, 2.831, 21.274], [1.937, 3.106, 19.222], [10.589, 0.859, 15.239], [5.358, 9.634, 17.59], [7.893, 2.829, 22.863], [3.8, 8.082, 23.294], [5.231, 4.584, 21.758], [3.809, 4.702, 17.037], [6.418, 6.099, 18.881], [1.397, 2.826, 21.295], [4.116, 2.833, 21.478], [6.564, 9.716, 19.166], [0.754, 2.847, 15.45], [0.238, 9.674, 17.421], [5.23, 8.086, 21.756], [5.232, 1.084, 21.757], [0.619, 4.402, 14.052], [1.356, 8.084, 23.254], [9.039, 4.579, 23.295], [1.817, 4.627, 16.296], [10.486, 8.082, 21.779], [3.867, 2.984, 18.096], [8.472, 9.68, 18.965], [2.626, 1.144, 19.208], [1.356, 1.084, 23.254], [9.042, 1.079, 23.296], [9.281, 2.362, 12.558], [9.37, 6.332, 21.485], [3.799, 4.584, 23.292], [5.612, 1.018, 19.56], [8.652, 7.835, 13.5], [9.122, 5.485, 12.364], [9.003, 1.098, 17.225], [8.613, 10.36, 12.414], [2.33, 6.943, 17.157], [5.8, 7.128, 14.782], [4.601, 0.557, 15.481], [2.764, 4.975, 18.931], [8.55, 2.732, 13.898], [9.366, 8.216, 18.014], [7.49, 8.001, 14.926], [1.622, 3.826, 13.067], [6.212, 1.986, 17.218], [3.654, 8.331, 11.806], [7.091, 4.496, 17.73], [9.128, 3.613, 15.219], [7.61, 7.497, 18.067], [3.445, 1.406, 14.309], [3.844, 7.747, 13.137], [6.103, 3.171, 12.272], [4.7, 3.704, 11.082], [9.038, 8.793, 12.322]]}, "run_times": ["melt and quench of 2 cells with the learned potential PET-MAD, 64 runs (166 atoms): 3,505 to 8,430 s each on 4 vCPUs (AMD EPYC).", "r²SCAN relaxation, 128 runs (166 atoms): 115 to 928 s each on 16 vCPUs (AMD EPYC, Intel Xeon).", "HSE06 single point, 4 runs (166 atoms): 408 to 660 s each on 16 vCPUs (AMD EPYC, Intel Xeon)."]}